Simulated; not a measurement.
{"material": "amorphous Ge₄₂Se₅₈", "family": "selector and phase-change alloys", "design": {"base": "Se", "second": "Ge", "second_percent": 42, "third": null, "third_percent": 0, "fourth": null, "fourth_percent": 0}, "nominal_atomic_percent": {"Ge": 42.0, "Se": 58.0}, "method": "A learned potential (a NEP) cooled 6 melts of about 100 atoms (starting temperature 1200 K) at 0.7 K/ps, under 0.3 GPa, and another, PET-MAD, annealed them. r²SCAN+rVV10 then relaxed each glass's atoms and volume at 0 K. The melts were cooled under a load, which was chosen to bring six trial glasses near their measured densities. So fast a quench leaves more disorder than a real glass has, and the composition may really crystallise or unmix. VASP then calculated the cells in r²SCAN+rVV10 at one k-point, without spin. A cell counts as relaxed if no force is over 0.15 eV/Å. A learned potential proposes how the ions follow a strain or a field, and directions in which it slides are pinned. That can leave one cell's modulus a fifth too high. The moduli are Voigt's averages, an upper bound. Neighbours are counted within 0.4 Å of the sum of their covalent radii but not across four-membered rings, and their means are over the atoms. The mean bond length averages each kind of bond's median. The formation energy is from the elements' crystals and molecules, whose runs had their own cutoff and k-meshes, with no correction. The electrons' responses are plain r²SCAN's. The spectrum is of independent electrons on a finer mesh, with the empty bands raised by HSE06's shift. Tauc's line is fitted where α is 100,000 to 400,000 per cm. The index is at 1550 nm, from that spectrum alone. The index leaves out the defects' absorption, below the Tauc gap or under 0.25 eV in r²SCAN. A nearly gapless cell's index can be a fifth from the others'.", "check_against_measurements": {"summary": "Against measurements on chalcogenide films and glasses, this method's mean error, and its root-mean-square error in a change, were: density 3% low and 4% (32 cases, and 1 with no value); Young's modulus 14% low and 20% (32 cases); index 7% high and 11% (18 cases); dielectric constant κ 4% high and 24% (8 cases, and 2 with no value); Tauc gap 22% low and 29% (27 cases). Over amorphous materials of all sorts, they were 1% high and 2% for 50 bond lengths, and 1% high and 13% for 53 coordination numbers. Between like materials the Tauc gap did no better than predicting no change. There were too few cases to judge dielectric constant κ. No formation energy or thermal conductivity was compared.", "properties": {"density": {"bar": "met", "least_change_taken_as_resolved": "10%"}, "Young's modulus": {"bar": "missed, with an error in a change of 20%, against a bar of 13% and 44% for predicting no change", "least_change_taken_as_resolved": "22%"}, "refractive index": {"bar": "missed, with an error in a change of 11%, against a bar of 3.5% and 22% for predicting no change", "least_change_taken_as_resolved": "13%"}, "mean bond length": {"bar": "missed, with an error in a change of 2.7% among films, against a bar of 2% and 22% for predicting no change", "least_change_taken_as_resolved": "4%"}, "mean coordination number": {"bar": "missed, with an error in a change of 13% (15% among films), against a bar of 10% and 69% for predicting no change", "least_change_taken_as_resolved": "17%"}}, "failed": {"Tauc gap, between like materials": "an error in a change of 29%, against a bar of 9% and 24% for predicting no change"}}, "remarks": ["Tauc's line is fitted to the cells' mean r²SCAN spectrum of independent electrons, raised by that much, where α is 100,000 to 400,000 cm⁻¹."], "density_g_per_cm3": {"mean": 4.529, "standard_error": 0.017, "cells": 6}, "youngs_modulus_gpa": {"mean": 22.251, "standard_error": 0.807, "cells": 6}, "refractive_index": {"mean": 2.886, "standard_error": 0.035, "cells": 4}, "static_dielectric_constant": {"mean": 14.056, "standard_error": 0.726, "cells": 4}, "tauc_gap_ev": {"mean": 1.278, "standard_error": 0.034, "cells": 4}, "mean_coordination": {"mean": 2.82, "standard_error": 0.007, "cells": 6}, "mean_bond_length_angstrom": {"mean": 2.43, "standard_error": 0.005, "cells": 6}, "formation_energy_ev_per_atom": {"mean": -0.168, "standard_error": 0.002, "cells": 6}, "reuss_lower_bound_on_youngs_modulus_gpa": 18.864, "neighbours": {"Ge": {"Ge": {"number": 0.389, "median_distance_angstrom": 2.545}, "Se": {"number": 3.163, "median_distance_angstrom": 2.423}}, "Se": {"Ge": {"number": 2.29, "median_distance_angstrom": 2.423}}}, "spectrum": {"note": "Near and below the gap it includes the defect states that so fast a quench leaves.", "photon_energy_ev": [0.3, 0.8, 1.3, 1.8, 2.3, 2.8, 3.3, 3.8, 4.3], "epsilon_2": [0.0, 0.0, 0.105, 1.797, 3.81, 5.556, 6.932, 8.453, 9.549]}, "notes_on_the_results": {"remarks": ["HSE06's highest filled and lowest empty levels at Γ, which may be a defect's, lie 1.37, 1.63, 1.35, 1.33 eV apart in the cells. It puts the six levels on each side of the gap 0.46 eV further apart, on average, than r²SCAN does.", "The cells' own indices are 2.850, 2.820, 2.980, 2.892, and those cells' mean density is 4.525 g/cm³."]}, "run_times": ["melt and quench on a learned NEP in LAMMPS, and an anneal on PET-MAD-S 1.6, 6 runs (100 atoms): 879 to 1,271 s each on 4 vCPUs (AMD EPYC).", "r²SCAN+rVV10 relaxation in VASP, 6 runs (100 atoms): 599 to 1,491 s each on 16 vCPUs (AMD EPYC, Intel Xeon).", "r²SCAN response to a field in VASP, 4 runs (100 atoms): 952 to 1,137 s each on 16 vCPUs (Intel Xeon).", "r²SCAN+rVV10 force constants in VASP, 4 runs (100 atoms): 426 to 960 s each on 16 vCPUs (AMD EPYC, Intel Xeon).", "r²SCAN+rVV10 elastic constants in VASP, 6 runs (100 atoms): 595 to 1,159 s each on 16 vCPUs (AMD EPYC, Intel Xeon).", "HSE06 levels in VASP, 4 runs (100 atoms): 144 to 221 s each on 16 vCPUs (AMD EPYC, Intel Xeon).", "r²SCAN optical spectrum in VASP, 4 runs (100 atoms): 330 to 411 s each on 16 vCPUs (Intel Xeon)."]}